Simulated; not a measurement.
{"formula": "K4PaNb3O12", "space_group": "Im-3m", "property": "effective masses", "method": {"name": "r²SCAN without spin–orbit coupling or phonons, as the bare bands' conductivity masses, averaged over each edge's carriers at 300 K", "program": "The DFT code and BoltzTraP2 26.3.1"}, "notes": ["The distance to the next band is the least at one k-point, among the states within 0.1 eV of the edge.", "The calculated cell is nearly 4 copies of a smaller one. That folds the bands, so the next band can be the same one, brought from another wavevector.", "In reality an actinide's 5f bands are much changed by spin–orbit coupling and by correlation, which are left out, so the figures for any edge that is made of them are only a rough guide.", "The remaining notes are on the crystal's structure and ground state.", "Few compounds of Pa have been made, so a missing competing phase is likelier than usual.", "Where empty 5f levels set the gap, that in r²SCAN can be far narrower than a hybrid functional's, and we haven't tested it against measurement."], "caution": "Some of these results are doubtful; see the notes after them.", "values": {"electron_mass_mₑ": 0.71, "electron_density_of_states_mass_mₑ": 2.6, "effective_density_of_conduction_states_at_300_K_per_cm3": 1e+20, "distance_to_the_next_conduction_band_eV": 0.0, "hole_mass_mₑ": 3.4, "hole_density_of_states_mass_mₑ": 11, "effective_density_of_valence_states_at_300_K_per_cm3": 9.3e+20, "distance_to_the_next_valence_band_eV": 0.0}, "structure": {"cell": {"a": 8.181}, "sites": [["K", "8c", 0.25, 0.25, 0.25], ["Pa", "2a", 0, 0, 0], ["Nb", "6b", 0, 0.5, 0.5], ["O", "12d", 0.25, 0, 0.5], ["O", "12e", 0.2617, 0, 0]], "relaxed_in": "r²SCAN", "starting_structure": "a calculated one from the Alexandria database"}, "ground_state": {"method": "r²SCAN", "program": "dft", "energy_above_hull_meV_per_atom": 38, "magnetic_order": "none"}, "notes_on_the_results": {"notes": ["Three bands meet at the conduction bottom, to within 5 meV.", "Three bands meet at the valence top, to within 5 meV."], "on_the_method": {"known_error": "We have no test on bands as narrow as its holes', whose masses depend strongly on the functional, and whose real carriers often hop as small polarons."}}, "run_times": {"this_property": ["r²SCAN single point with band energies (20 atoms, 32 k-points, bands at 16 k-points): 11 s on 4 vCPUs (Intel Xeon).", "r²SCAN single point with band energies, 5 runs (20 atoms, 32 k-points): from 16 s (bands at 80 k-points) to 32 s (bands at 239 k-points) on 16 vCPUs (Intel Xeon), summing to 1.9 min.", "BoltzTraP2, band interpolation and Boltzmann transport (20 atoms, 6 bands, 449 irreducible k-points): 13 s on 4 vCPUs (AMD EPYC).", "Together these used 32 vCPU-minutes."]}}